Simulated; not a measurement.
{"formula": "CaCuF4", "space_group": "Pnc2", "property": "electric field gradients and quadrupole couplings", "method": {"name": "r²SCAN+U (U = 3 eV on Cu)", "program": "dft", "known_error": "In our tests on 74 crystals, none a known magnet or with a U, 83 quadrupole couplings lay typically 10% from the measured ones, but small ones can be far off, and in four salts with nearly degenerate d orbitals Fe's Mössbauer splittings were mostly 1.6 to 3 times too large."}, "notes": ["The gradients are for atoms at rest. Vzz is the tensor's principal value of largest size. A coupling is the size of eQVzz/h, for the isotope's tabulated quadrupole moment Q (Stone, IAEA, INDC(NDS)-0833, 2021). A site's number counts its element's sites in the structure's order.", "The gradients are those of the magnetic state, whose order, uneven filling of the orbitals or slight distortion can give a site a gradient or an asymmetry that the structure's symmetry forbids. Where it makes a site's atoms differ, the largest is given. An NQR line leaves out the hyperfine field of that order, which would split it.", "The remaining notes are on the crystal's structure and ground state.", "In our tests on five chlorides and bromides, the gap in r²SCAN with a U was up to 1.5 eV too narrow. We have tested no fluoride, whose gap may be several eV too narrow.", "r²SCAN+U can choose the wrong magnetic order, or give one to a crystal that really has none."], "caution": "Some of these results are doubtful; see the notes after them.", "values": {"sites": {"Ca": {"Vzz_1e21_V_per_m2": -3.46, "asymmetry": 0.29, "isotope": "43Ca", "quadrupole_coupling_size_MHz": 3.42, "highest_NQR_line_MHz": 0.726}, "Cu": {"Vzz_1e21_V_per_m2": 24.8, "asymmetry": 0.38, "Vzz_axis": "towards a neighbouring F", "isotope": "63Cu", "quadrupole_coupling_size_MHz": 132, "highest_NQR_line_MHz": 67.4}, "F1": {"Vzz_1e21_V_per_m2": 8.6, "asymmetry": 0.42}, "F2": {"Vzz_1e21_V_per_m2": -3.46, "asymmetry": 0.94}}}, "structure": {"cell": {"a": 5.19, "b": 5.398, "c": 5.344}, "sites": [["Ca", "2a", 0, 0, 0], ["Cu", "2b", 0.5, 0, 0.4113], ["F", "4c", 0.2027, 0.178, 0.3463], ["F", "4c", 0.3007, 0.7191, 0.1819]], "relaxed_in": "r²SCAN+U (U = 3 eV on Cu)", "starting_structure": "a calculated one from the Alexandria database"}, "ground_state": {"method": "r²SCAN+U", "program": "dft", "energy_above_hull_meV_per_atom": 73, "magnetic_order": "ferromagnetic", "kind_of_order_is_decided_in_this_method": false}, "notes_on_the_results": {"notes": ["By Löwdin's projections, Cu's d orbitals hold 9.14 electrons, and dxy + dx²−y² − (dxz + dyz)/2 − dz² is +0.80, with z along the axis of Vzz. These counts move charge from anions to cations, so they compare only between sites with like neighbours, and to about 0.03 electron. A positive imbalance makes Vzz more positive, but uneven p orbitals, which aren't counted, often outweigh it.", "Where the asymmetry is near 1, Vzz's sign and axis say little.", "The remaining notes are on the crystal's structure and ground state.", "The crystal's relaxation moved far from the starting structure.", "The crystal lies 73 meV per atom above another structure of this formula, a measured one (COD 1534090) in space group I4/mcm.", "The magnetic order is undecided, since the lowest states are too close to rank with confidence.", "The gap depends on the order: in r²SCAN+U and on the same k-points, another state, with opposed spins and no net moment, has a gap that is 0.05 eV wider.", "The electrons with a U may settle in several states, and this is the lowest that a search found in this cell."]}, "run_times": {"this_property": ["r²SCAN+U single point with electric field gradients (12 atoms, 256 k-points, spin-polarised): 2.2 min on 4 vCPUs (Intel Xeon).", "r²SCAN+U single point (12 atoms, 256 k-points, spin-polarised): 2.4 min on 4 vCPUs (Intel Xeon).", "Together these used 19 vCPU-minutes."]}}